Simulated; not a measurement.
{"formula": "Cu2ScGaO4", "space_group": "P-3m1", "property": "Seebeck coefficient against doping and temperature", "of": {"carriers": "electrons"}, "method": {"name": "Boltzmann equation at a constant relaxation time, on r²SCAN's bands with spin–orbit coupling", "program": "The DFT code and BoltzTraP2 26.3.1", "known_error": "In our only tests with gaps over 1 eV in r²SCAN, on three oxides and TiCoSb, whose gaps reach 2.2 eV, it fell short of all 14 measured coefficients, typically by a third. Our checks add no k-points between the lines that a note describes, so a value can occasionally be off by several times what they show, above all where many bands cross near an edge, as in a supercell."}, "notes": ["Each mass is that of one parabolic band with as many electrons and the same conductivity or Seebeck coefficient.", "The values without an axis are for grains of all orientations side by side.", "While one sign of carrier conducts, the coefficient depends on how the relaxation time changes with energy, and not on its length. The second set of values has scattering in proportion to the density of states, which in doped crystals missed measurements by more, nearly always falling short, and sometimes had the wrong sign.", "The highest power factor is sought among the dopings of 10¹⁷ to 10²¹ per cm³ that give the coefficient the carriers' own sign, and leave the Fermi level within 0.5 eV of the gap.", "Doping only moves the Fermi level in the static crystal's bands, which is crude at 10²¹ per cm³. Phonon drag and polarons are left out, and whether the crystal can be so doped or so heated isn't calculated.", "The remaining notes are on the crystal's structure and ground state.", "r²SCAN binds monovalent Cu in oxides too weakly against divalent Cu and the metal, by about 0.1 eV for each Cu atom in our test against measurement. So it makes Cu₂O unstable against CuO and Cu, though the real one is stable.", "r²SCAN puts Cu's and Ag's filled d levels too high, so such a compound's gap is typically 0.8 to 1.5 eV too narrow, and can close."], "caution": "Some of these results are doubtful; see the notes after them.", "structure": {"cell": {"a": 3.092, "c": 11.411}, "sites": [["Cu", "2d", "1/3", "2/3", 0.2538], ["Sc", "1a", 0, 0, 0], ["Ga", "1b", 0, 0, 0.5], ["O", "2d", "1/3", "2/3", 0.0937], ["O", "2d", "1/3", "2/3", 0.4154]], "relaxed_in": "r²SCAN", "starting_structure": "a calculated one from the Open Quantum Materials Database"}, "values": {"net_doping_per_cm3": [1e+18, 1e+19, 1e+20, 1e+21], "seebeck_coefficient_microvolt_per_K": {"300 K": [-406, -215, -70, null], "600 K": [-497, -301, -127, null], "900 K": [-548, -353, -168, null]}, "seebeck_coefficient_with_scattering_by_density_of_states_microvolt_per_K": {"300 K": [-358, -171, -39, null], "600 K": [-445, -250, -83, null], "900 K": [-497, -301, -122, null]}, "seebeck_coefficient_by_axis_microvolt_per_K": {"a": {"300 K": [-407, -217, -74, null], "600 K": [-503, -307, -135, null], "900 K": [-556, -361, -176, null]}, "c": {"300 K": [-401, -210, -60, null], "600 K": [-481, -285, -103, null], "900 K": [-523, -326, -136, null]}}, "conductivity_over_relaxation_time_1e18_per_ohm_m_s": {"300 K": [0.054, 0.54, 5.0, null], "600 K": [0.051, 0.51, 4.8, null], "900 K": [0.048, 0.48, 4.5, null]}, "conductivity_over_relaxation_time_by_axis_1e18_per_ohm_m_s": {"a": {"300 K": [0.058, 0.57, 5.5, null], "600 K": [0.056, 0.56, 5.4, null], "900 K": [0.054, 0.54, 5.3, null]}, "c": {"300 K": [0.047, 0.47, 3.9, null], "600 K": [0.041, 0.41, 3.4, null], "900 K": [0.035, 0.35, 3.0, null]}}, "undoped_seebeck_coefficient_microvolt_per_K": {"900 K": -444}, "undoped_seebeck_coefficient_with_scattering_by_density_of_states_microvolt_per_K": {"900 K": -724}, "undoped_seebeck_coefficient_by_axis_microvolt_per_K": {"a": {"900 K": -383}, "c": {"900 K": -670}}, "undoped_conductivity_over_relaxation_time_1e18_per_ohm_m_s": {"900 K": 0.0038}, "undoped_conductivity_over_relaxation_time_by_axis_1e18_per_ohm_m_s": {"a": {"900 K": 0.0045}, "c": {"900 K": 0.0024}}, "undoped_carriers_of_each_sign_per_cm3": {"900 K": 6.5e+16}, "fermi_level_above_the_conduction_band_bottom_eV": {"300 K": [-0.06, 0.01, 0.14, null], "600 K": [-0.17, -0.04, 0.13, null], "900 K": [-0.3, -0.12, 0.1, null]}, "conductivity_mass_in_electron_masses": {"300 K": [0.52, 0.52, 0.56, null], "600 K": [0.55, 0.55, 0.59, null], "900 K": [0.59, 0.59, 0.63, null]}, "seebeck_mass_in_electron_masses": {"300 K": [0.5, 0.51, 0.52, null], "600 K": [0.51, 0.51, 0.52, null], "900 K": [0.52, 0.52, 0.52, null]}, "highest_power_factor_over_relaxation_time_1e10_W_per_m_K2_s": {"300 K": 2.9, "600 K": 7.7, "900 K": 13}, "doping_at_that_power_factor_per_cm3": {"300 K": 3e+19, "600 K": 8e+19, "900 K": 1e+20}, "seebeck_coefficient_at_that_power_factor_microvolt_per_K": {"300 K": -132, "600 K": -142, "900 K": -154}, "gap_of_these_bands_eV": 1.38}, "ground_state": {"method": "r²SCAN", "program": "dft", "energy_above_hull_meV_per_atom": 38, "magnetic_order": "none"}, "notes_on_the_results": {"notes": ["The bands have a gap of 1.38 eV, against a gap of 1.39 eV without spin–orbit coupling.", "Within 0.3 eV of their bottom, the conduction bands have minima at Γ (one valley).", "The sums count the calculated bands' states within 1.2 eV of the band edges, with BoltzTraP2's limit on the Fermi function's argument (fd._FD_XMAX) set to 60. For the second set, our script finds the mean squared velocity at each energy in bins of 0.005 meV, on up to eight randomly shifted k-meshes.", "BoltzTraP2 interpolated the bands from 468 k-points that symmetry leaves distinct, and misses further points near the edges by about 1 meV. The crystal's lattice planes lie up to 11.4 Å apart, so each k-point near a band edge was put on a line of 16 across the zone, at right angles to those planes. As a check, the sums were repeated with lines of half as many, and with a Fourier series that is smoother from one line to the next, each time with other random shifts. That changes the given tables of Seebeck coefficients and conductivities by 1% or less, with a coefficient's size taken as at least 86 μV/K and at most 500.", "The undoped values hang on the gap, and the coefficient above all on the assumption that electrons and holes have the same relaxation time. At 900 K they hold only for a perfect crystal, since a real one's defects can outnumber so few carriers. At 300 and 600 K so few carriers cross the gap that they aren't given.", "A null Seebeck coefficient at one doping is where the Fermi level would lie over 0.5 eV beyond the gap, which wasn't calculated."]}, "run_times": {"this_property": ["r²SCAN+SOC single point with band energies, 2 runs (8 atoms, 144 k-points): 7 s (bands at 160 k-points) and 15 s (bands at 69 k-points) on 16 vCPUs.", "r²SCAN+SOC single point with band energies, 2 runs (8 atoms, 144 k-points): 74 s (bands at 142 k-points) and 81 s (bands at 143 k-points) on 4 vCPUs (Intel Xeon).", "BoltzTraP2, band interpolation and Boltzmann transport, 3 runs (8 atoms, 8 bands): from 14 s (240 irreducible k-points) to 29 s (468 irreducible k-points) on 4 vCPUs (AMD EPYC), summing to 68 s.", "BoltzTraP2, band interpolation and search for valleys (8 atoms, 8 bands, 189 irreducible k-points): 3 s on 4 vCPUs (AMD EPYC).", "Together these used 21 vCPU-minutes."]}}